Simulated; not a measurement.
{"step": "SiI3OCH(CH2N(CH3)2)(CH3)* → dmap* + SiI3*", "abbreviations": {"dmap": "1-dimethylamino-2-propoxide, C5H12NO"}, "face": "NiSi(010)", "about": "Part of a network of reactions for the thermal atomic layer deposition of NiSi on itself. The slab was cut from the crystal at rev-vdW-DF2's lattice (a = 5.156, b = 3.364, c = 5.600 Å), and is 6.7 Å thick, with its lowest 40% of atoms held and Ni and Si outermost. In rev-vdW-DF2 its surface energy is 16% above that of the lowest face that was tried, (111), at chemical potentials midway between those of the film's equilibria with its two neighbouring solids. In rev-vdW-DF2's tests of this slab with Cl, CO and an adatom, a finer k-mesh than the energies' moved an energy of adsorption by up to 0.01 eV (0.9%), a wider cell (where the site was the same) by 0.05 eV (3.9%), and more held layers by 0.03 eV (2.3%), where the percentages are of those energies' mean size. Large adsorbates in the wide cell also shift the top atoms sideways, by up to 0.5 Å, which those tests don't cover. ", "method": "Plane-wave PAW DFT in our DFT code. rev-vdW-DF2 made the structures and vibrations, from starts that learned potentials proposed, and r²SCAN+rVV10, optB88-vdW and RPBE are single points on those structures. optB88-vdW is close kin to rev-vdW-DF2, so their agreement shows little, and RPBE has no dispersion, so it binds large fragments too weakly. A star marks what is adsorbed. Each fragment is alone in its cell on a clean face, where a film that grows is crowded and rough. Energies are electronic, with no zero-point energy unless they say so. The slab is Ni60Si60, with its lowest 48 atoms held, in a cell of 1.73 nm² by 25 Å, with a dipole correction. Its k-mesh is 2×2 shifted for structures and 3×3 shifted for energies, which are extrapolated from a Gaussian smearing of 0.2 eV. Each energy had a search for lower electronic states. rev-vdW-DF2's also tested for a magnet, and the other methods have spin only where it found one. Wavenumbers are with the slab held still, so by the reduced mass the stretch of a bond to one of its atoms is too low, by up to about half where that atom is much the lighter. Reactants and products are each at their lowest found, and apart, from runs that aren't among those timed here. For a metal complex that any cycle doses, a whole silane, H2, O2, O3 and N2O, that is only among the forms in which it lands from the gas. Free molecules and solids were relaxed in rev-vdW-DF2 too, in cells and meshes of their own, and each method has one cutoff for them and the slab. Atoms count as bonded within 1.22 times the sum of their covalent radii plus 0.1 Å, and hollows of different stacking aren't told apart.", "search": "The learned potential PET-MAD began 36 scans and 80 guesses with the bonds half made, and refined the lowest. Another learned potential climbed from 32 copies of the lowest tops. DFT tried 3 of the lowest paths, and a lower one may exist. Moves between sites and conformers are taken to be faster than the step. One calculator jumped between all these structures, which is the likely cause of any warning on its trajectory's energy.", "known_errors": ["Against 15 barriers of small molecules on Ru, Rh, Ir and NiAl, derived from measurements (three are those of functionals that match molecular beams, one of them RPBE), the mean absolute error was 0.41 eV (46% of the mean size) in rev-vdW-DF2, 0.50 (55%) in r²SCAN+rVV10, 0.35 (39%) in optB88-vdW and 0.16 (18%) in RPBE. On average rev-vdW-DF2 put the 7 from the gas 0.56 eV (77%) too low, the 5 splittings on the surface 0.29 eV (31%) too low and the 3 recombinations 0.28 eV (22%) too high. In rev-vdW-DF2, 29 differences between them of over 0.2 eV (0.87 on average) were 58% off, and 86% had the right sign. So rev-vdW-DF2 missed our pass mark (0.2 eV and 25%, with differences under 50% off and 85% right in sign). RPBE met it. Trends between faces are barely tested. No measured case had a halogen, a precursor or a large ligand, or was on Mo or a silicide.", "A random 162 steps were searched again on PET-MAD alone, about three times as hard and from another seed. In rev-vdW-DF2 its top was over 0.1 eV lower (about 14% of a typical barrier) in 24, and that much higher in 11. Only 10 of the lower ones were converged saddles that lead to the products, and those were at most 0.5 eV lower.", "As a test of the program alone, VASP made r²SCAN+rVV10 single points on the same structures for 1099 steps of smaller fragments without spin. Its barriers differed from our DFT code's by a mean 0.004 eV (0.6% of their mean size), and by at most 0.03."], "outcome": "On the lowest proposed path DFT couldn't converge this step's saddle, so the barrier is only an estimate, which may be too high or too low. The top is no stationary point: DFT relaxed it with its reacting coordinates held where PET-MAD's path was highest, and with springs on any other bond within the adsorbate that was about to part. ", "in_rev-vdW-DF2": {"apart": {"SiI3OCH(CH2N(CH3)2)(CH3)*": "N to 1 Si; I to 1 Ni", "dmap*": "O to 1 Si; N to 1 Si", "SiI3*": "I to 1 Ni (×2); Si to 1 Si; I to 1 Ni and 2 Si"}, "at_the_top": {"bonds_to_the_slab_Å": {"N10–Si(s)": [2.06], "I21–Ni(s)": [2.66], "I23–Ni(s)": [2.69], "I23–Si(s)": [2.73]}, "own_bonds_Å": {"C1–C5": 1.52, "C5–C7": 1.52, "C7–N10": 1.52, "N10–C11": 1.5, "N10–C15": 1.49, "C5–O19": 1.44, "O19–Si20": 1.7, "Si20–I21": 2.75, "Si20–I22": 2.58, "Si20–I23": 3.0}, "bader_charge_e": -0.62, "bader_charges_e": {"C1": 0.02, "C5": 0.48, "C7": 0.24, "N10": -1.11, "C11": 0.26, "C15": 0.27, "O19": -1.34, "Si20": 1.25, "I21": -0.32, "I22": -0.47, "I23": -0.25}, "work_function_eV": {"clean": 5.02, "with_it": 4.63}, "d_band_centre_of_the_bonded_atoms_when_clean_eV": -1.77, "largest_move_of_a_slab_atom_Å": 0.28, "wavenumbers_cm-1": "11 17 27 29 40 51 62 66 85 87 96 100 123 150 171 189 214 233 249 266 275 314 322 330 362 414 458 485 568 614 764 878 881 915 956 979 1035 1065 1084 1105 1128 1165 1200 1271 1290 1321 1339 1361 1376 1398 1406 1415 1424 1431 1439 1442 1446 2880 2918 2927 2934 2938 3005 3008 3011 3012 3015 3029 3037"}}, "notes": ["SiI3OCH(CH2N(CH3)2)(CH3)* is taken as it lands from the gas, with no full bond from its Si to the slab. A form with one may be much lower, and may be the one in which it lands on another face.", "Whatever has over nine atoms other than H is in a wider cell than the rest. Each energy is taken against its own cell's clean slab."], "doubts": ["Some of these results are doubtful; see the notes after them."], "notes_on_the_results": {"doubts": ["SiI3OCH(CH2N(CH3)2)(CH3)* moves distant atoms of the slab by up to 0.45 Å, so its energy may include a change of the face itself.", "On PET-MAD the molecule broke as it landed in 20 of 112 tries, so it probably also has a faster way to split than this one."]}, "run_times": ["a search for a fragment's poses with the learned potential PET-MAD (143 atoms): 2,317 s on 16 vCPUs (Intel Xeon).", "a search for a step's saddles with the learned potential PET-MAD (143 atoms): 4,574 s on 16 vCPUs (AMD EPYC).", "rev-vdW-DF2 search for a saddle and its ends in our DFT code, with the learned potential PET-MAD choosing the steps (143 atoms): 6,211 s on 16 vCPUs (AMD EPYC).", "rev-vdW-DF2 relaxation of a slab in our DFT code (120 atoms): 128 s on 16 vCPUs (Intel Xeon).", "rev-vdW-DF2 single point on a slab in our DFT code, with a search for lower electronic states, 3 runs (120 to 143 atoms): 95 to 800 s each on 16 vCPUs (AMD EPYC, Intel Xeon).", "r²SCAN+rVV10 single point on a slab in our DFT code, with a search for lower electronic states, 2 runs (120 to 143 atoms): 472 to 612 s each on 16 vCPUs (Intel Xeon).", "optB88-vdW single point on a slab in our DFT code, with a search for lower electronic states, 2 runs (120 to 143 atoms): 124 to 184 s each on 16 vCPUs (AMD EPYC, Intel Xeon).", "RPBE single point on a slab in our DFT code, with a search for lower electronic states, 2 runs (120 to 143 atoms): 95 to 119 s each on 16 vCPUs (AMD EPYC, Intel Xeon).", "searches for saddles and their ends with a learned potential, and not DFT (143 atoms): 34 s on one shared H100.", "rev-vdW-DF2 force constants of an adsorbate by finite differences in our DFT code, 4 runs (143 atoms): 875 to 3,839 s each on 16 vCPUs (AMD EPYC, Intel Xeon)."]}